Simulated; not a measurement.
{"step": "SiF* → F* + Si*", "covered_by": "Si*, 21 in the cell, or 13.7 a nm²", "face": "NbSi₂(10-12)", "about": "Part of a network of reactions for the thermal atomic layer deposition of NbSi2 on itself. The slab was cut from the crystal at rev-vdW-DF2's lattice (a = 4.810, c = 6.607 Å), and is 7.6 Å thick, with its lowest 52% of atoms held and Si outermost. In rev-vdW-DF2 it had the lowest surface energy, by only 1 to 3%, of 24 endings of 6 low-index faces that aren't polar, each in its smallest cell, at chemical potentials midway between those of the film's equilibria with its two neighbouring solids. In rev-vdW-DF2's tests of this slab with Cl, CO and an adatom, a finer k-mesh than the energies' moved an energy of adsorption by up to 0.006 eV (0.5%), a wider cell (where the site was the same) by 0.01 eV (1.0%), and more held layers by 0.03 eV (2.5%), where the percentages are of those energies' mean size.", "method": "Plane-wave PAW DFT in our DFT code. rev-vdW-DF2 made the structures and vibrations, from starts that learned potentials proposed, and r²SCAN+rVV10, optB88-vdW and RPBE are single points on those structures. optB88-vdW is close kin to rev-vdW-DF2, so their agreement shows little. RPBE has no dispersion, so it binds large fragments too weakly, to the slab and to each other. A star marks what is adsorbed. Energies are electronic, with no zero-point energy unless they say so. PET-MAD ran with D3 dispersion. The slab is Nb27Si60, with its lowest 45 atoms held, in a cell of 1.53 nm² by 25 Å, with a dipole correction. Its k-mesh is 2×2 shifted for structures and 3×3 shifted for energies, which are extrapolated from a Gaussian smearing of 0.2 eV. Each energy had a search for lower electronic states. rev-vdW-DF2's also tested for a magnet, and the other methods have spin only where it found one. In a bond or a structure the slab's atoms are marked (s) and the layer's (l), and z is from the slab's highest atom under the layer alone. Atoms count as bonded within 1.22 times the sum of their covalent radii plus 0.1 Å, and hollows of different stacking aren't told apart. Wavenumbers are with the slab held still, so by the reduced mass the stretch of a bond to one of its atoms is too low, by up to about half where that atom is much the lighter. The layer is held still too, so the stretch of a heavy atom's bond to one of its light atoms can be several times too low. The layer serves as the surface. Its atoms stay near their places in the lowest arrangement found in which all touch the slab, and none of the slab's moves by over about 1.8 Å. Each energy is taken against that layer alone. Whatever the equation names is added to the whole layer. Whether such a layer would form, or last at a process's temperature, isn't tested here. Each reactant and product is at its lowest found, in a cell of its own with the whole layer.", "the_layer_alone_in_rev-vdW-DF2": {"copies_by_their_bonds": {"Si to 1 Nb and 1 Si": 9, "Si to 1 Si": 4, "Si to 2 Nb and 2 Si": 2, "Si to 1 Nb and 3 Si": 2, "Si to 1 Nb and 2 Si": 2, "Si to 2 Nb and 1 Si": 1, "Si to 2 Si": 1}, "contacts_of_bonding_length_between_copies": {"Si–Si": 29}}, "search": "The learned potential PET-MAD began 18 scans and 40 guesses with the bonds half made, and refined the lowest. DFT tried 2 of its lowest paths, and a lower one may exist. Moves between sites are taken to be faster than the step.", "known_errors": ["Against 15 barriers of small molecules on Ru, Rh, Ir and NiAl, derived from measurements (three are those of functionals that match molecular beams, one of them RPBE), the mean absolute error was 0.41 eV (46% of the mean size) in rev-vdW-DF2, 0.50 (55%) in r²SCAN+rVV10, 0.35 (39%) in optB88-vdW and 0.16 (18%) in RPBE. On average rev-vdW-DF2 put the 7 from the gas 0.56 eV (77%) too low, the 5 splittings on the surface 0.29 eV (31%) too low and the 3 recombinations 0.28 eV (22%) too high. In rev-vdW-DF2, 29 differences between them of over 0.2 eV (0.87 on average) were 58% off, and 86% had the right sign. So rev-vdW-DF2 missed our pass mark (0.2 eV and 25%, with differences under 50% off and 85% right in sign). RPBE met it. Trends between faces are barely tested. No measured case had a halogen, a precursor or a large ligand, or was on Mo or a silicide.", "That check is of clean faces. Among spectators only two values were checked, water's binding among O on Ru and CO's barrier to burning among O on Rh (with 0.44 of a layer, against the measured 0.5), and the mean absolute error was 0.18 eV (20% of the mean size) in rev-vdW-DF2, 0.33 (37%) in r²SCAN+rVV10, 0.18 (21%) in optB88-vdW and 0.27 (30%) in RPBE. These are too few for a pass.", "A lower arrangement may exist. A fragment that is no step's reactant has seldom had such a start.", "Of 161 random states and tops on covered faces, a search twice as long from another seed found one lower by over 0.1 eV for 29 (18%), by 1.12 eV at most, and only a higher one for 25. It found one for 1 of the 2 that had none.", "In 14 random cases with no spin in the narrower cells, VASP's r²SCAN+rVV10 gave the saddles' heights over their two ends within 0.008 eV of this program's on average (1.0% of their mean size), and 0.04 eV at worst."], "outcome": "The top is a saddle that was converged on DFT's forces, with a negative curvature along its mode. DFT relaxations from its two sides gave the structures before and after it. Those could stop at 0.05 eV/Å, so either may be a shelf and no true minimum.", "top_above_the_reactants_eV": {"covered": {"rev-vdW-DF2": 0.47, "r²SCAN+rVV10": 0.64, "optB88-vdW": 0.55, "RPBE": 0.65, "range": "0.18 eV, 31% of their mean size (0.17 eV without RPBE)"}, "clean": {"rev-vdW-DF2": 1.26, "r²SCAN+rVV10": 1.3, "optB88-vdW": 1.23, "RPBE": 1.42}}, "top_above_the_products_eV": {"covered": {"rev-vdW-DF2": 0.84, "r²SCAN+rVV10": 1.0, "optB88-vdW": 1.12, "RPBE": 0.98, "range": "0.28 eV, 28% of their mean size (0.28 eV without RPBE)"}, "clean": {"rev-vdW-DF2": 0.96, "r²SCAN+rVV10": 1.02, "optB88-vdW": 1.04, "RPBE": 1.03}}, "reaction_energy_eV": {"covered": {"rev-vdW-DF2": -0.36, "r²SCAN+rVV10": -0.36, "optB88-vdW": -0.56, "RPBE": -0.33, "range": "0.23 eV, 57% of their mean size (0.20 eV without RPBE)", "signs": "agree"}, "clean": {"rev-vdW-DF2": 0.3, "r²SCAN+rVV10": 0.28, "optB88-vdW": 0.19, "RPBE": 0.39}}, "rise_of_the_top_from_the_clean_face_eV": {"rev-vdW-DF2": -0.26, "r²SCAN+rVV10": -0.29, "optB88-vdW": -0.19, "RPBE": -0.22, "range": "0.10 eV, 42% of their mean size (0.10 eV without RPBE)", "signs": "agree"}, "rates": {"about": "By transition-state theory, at kT/h over the highest in free energy of the top and the two sides, with no tunnelling, diffusion or count of equivalent paths. Where two fragments meet, a constant is per site, and is to be multiplied by both coverages. The adsorbate's atoms vibrate harmonically on a rigid slab, with imaginary modes and those under 50 cm⁻¹ raised to that, which understates the entropy of what is loosely bound. They leave out the layer's own vibrations and the entropy of its arrangements.", "°C": [200, 300, 400], "forward": {"rev-vdW-DF2_zero_point_change_to_the_top_eV": -0.04, "rev-vdW-DF2_prefactor_over_the_top_at_300_°C_per_s": "4.0e+12", "log10_rate_constant_per_s": {"rev-vdW-DF2": [7.9, 8.8, 9.4], "r²SCAN+rVV10": [6.1, 7.3, 8.1], "optB88-vdW": [7.1, 8.1, 8.8], "RPBE": [6.1, 7.2, 8.1], "range": [1.8, 1.6, 1.3], "range_without_RPBE": [1.8, 1.5, 1.3]}}, "backward": {"rev-vdW-DF2_zero_point_change_to_the_top_eV": -0.02, "rev-vdW-DF2_prefactor_over_the_top_at_300_°C_per_s": "4.3e+12", "log10_rate_constant_per_s": {"rev-vdW-DF2": [3.9, 5.5, 6.6], "r²SCAN+rVV10": [2.2, 4.0, 5.3], "optB88-vdW": [1.0, 3.0, 4.5], "RPBE": [2.4, 4.3, 5.5], "range": [2.9, 2.5, 2.1], "range_without_RPBE": [2.9, 2.5, 2.1]}}}, "in_rev-vdW-DF2": {"apart": {"SiF*": "Si to 4 Si", "F*": "F to 1 Si", "Si*": "Si to 3 Si"}, "along_the_path": {"before": {"eV_against_the_top_on_the_structures_mesh": -0.4, "parting_F1–Si2_Å": 1.67, "bonded": "Si to 1 Nb and 4 Si"}, "top": {"eV_against_the_top_on_the_structures_mesh": 0.0, "parting_F1–Si2_Å": 2.01, "bonded": "F to 1 Si; Si to 2 Nb and 4 Si"}, "after": {"eV_against_the_top_on_the_structures_mesh": -0.27, "parting_F1–Si2_Å": 2.81, "bonded": "F to 1 Si; Si to 2 Nb and 4 Si"}}, "at_the_top": {"bonds_to_the_slab_Å": {"F1–Si(l)": [1.93], "Si2–Si(l)": [2.38, 2.56, 2.59], "Si2–Si(s)": [2.56], "Si2–Nb(s)": [2.65, 3.17]}, "own_bonds_Å": {"F1–Si2": 2.01}, "bader_charge_e": -0.64, "bader_charges_e": {"F1": -0.89, "Si2": 0.26}, "work_function_eV": {"the_layer_alone": 4.68, "with_it": 4.67}, "wavenumbers_cm-1": "178i 181 197 225 303 348", "structure_Å": "F1 0.00 0.00 1.90; Si2 1.30 -1.28 1.05; Si(l) -0.50 1.50 0.79; Nb(s) 1.88 -0.26 -1.33; Nb(s) 3.22 -3.12 -0.68; Si(s) -0.51 -1.36 -0.77; Si(l) -0.71 -2.85 1.24; Si(l) 2.58 0.96 1.25; Si(l) 2.59 -2.71 2.45"}}, "notes": ["The equation's Si* is a further atom on the whole layer, which is often bound more weakly than the layer's own, and its coverage isn't the layer's."], "doubts": ["Some of these results are doubtful; see the notes after them."], "notes_on_the_results": {"doubts": ["SiF* moves distant atoms of the slab or the layer by up to 0.43 Å, so its energy may include a change of the face itself.", "F* moves distant atoms of the slab or the layer by up to 0.45 Å, so its energy may include a change of the face itself.", "Si* moves distant atoms of the slab or the layer by up to 0.57 Å, so its energy may include a change of the face itself.", "The top moves distant atoms of the slab or the layer by up to 0.85 Å, so its energy may include a change of the face itself.", "The clean face's top moves an atom of the slab by 1.39 Å, so it doesn't simply lie on the face as that was cut."]}, "run_times": ["a search for a fragment's layers with the learned potential PET-MAD (120 atoms): 4,608 s on 16 vCPUs (AMD EPYC).", "anneals by molecular dynamics, and relaxations with a learned potential, and not DFT (108 atoms): 109 s on one shared H100.", "relaxations with a learned potential, and not DFT (108 atoms): 1 s on one shared H100.", "rev-vdW-DF2 relaxation of a slab in our DFT code, 5 runs (108 atoms): 69 to 231 s each on 16 vCPUs (AMD EPYC, Intel Xeon).", "rev-vdW-DF2 single point on a slab in our DFT code, with a search for lower electronic states, 3 runs (108 to 110 atoms): 40 to 342 s each on 16 vCPUs (AMD EPYC, Intel Xeon).", "a search for a fragment's poses with the learned potential PET-MAD (110 atoms): 354 s on 16 vCPUs (Intel Xeon).", "a search for a step's saddles with the learned potential PET-MAD (110 atoms): 958 s on 16 vCPUs (Intel Xeon).", "rev-vdW-DF2 search for a saddle and its ends in our DFT code, with the learned potential PET-MAD choosing the steps (110 atoms): 831 s on 16 vCPUs (Intel Xeon).", "r²SCAN+rVV10 single point on a slab in our DFT code, with a search for lower electronic states, 2 runs (108 to 110 atoms): 116 to 397 s each on 16 vCPUs (AMD EPYC, Intel Xeon).", "optB88-vdW single point on a slab in our DFT code, with a search for lower electronic states, 2 runs (108 to 110 atoms): 54 to 65 s each on 16 vCPUs (AMD EPYC).", "RPBE single point on a slab in our DFT code, with a search for lower electronic states, 2 runs (108 to 110 atoms): 37 to 82 s each on 16 vCPUs (AMD EPYC, Intel Xeon).", "rev-vdW-DF2 force constants of an adsorbate by finite differences in our DFT code (110 atoms): 346 s on 16 vCPUs (Intel Xeon)."]}